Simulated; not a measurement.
{"formula": "Sc3IrGaAl2Ge2", "space_group": "Amm2", "property": "optical response and colour of a metal", "method": {"name": "r²SCAN", "program": "dft", "known_error": "In our tests on 21 metals, its reflectance near 633 nm missed the measured one by 4 percentage points in the median, but by 19 to 28 in copper, TiN and AuAl₂, and in an earlier test by 38 in VN."}, "notes": ["The spectrum is that of independent particles, without local fields or spin–orbit coupling. The free electrons' damping isn't calculated, but taken as 0.1 eV. The transitions between bands are smeared by 0.1 eV, and their lifetimes, which would smooth peaks and dips, are left out.", "A reflectance is a flat surface's at normal incidence, and the colour is that of its mirror reflection in daylight. They and ε are means over polarisations. The film is free-standing and has that mean ε, and the sunlight is AM1.5G. The sphere is far smaller than the wavelength, and a value for a range is a mean over photon energy. The dip is the lowest clear local minimum from 390 to 750 nm, and its place is only rough.", "The lowest plasmon is taken as the first energy at which ε₁ rises through zero with an ε₂ under 2, or under 5 if that zero is sharp. The strongest peak of energy loss can lie far higher. Over 8 eV ε₁ often grazes zero, so the plasmon can be many eV wide, and another zero could have counted. Its energy hasn't been tested against measurement."], "structure": {"cell": {"a": 4.07, "b": 11.498, "c": 6.682}, "sites": [["Sc", "2a", 0, 0, 0], ["Sc", "4d", 0, 0.2062, 0.3778], ["Ir", "2a", 0, 0, 0.5916], ["Ga", "2b", 0.5, 0, 0.3452], ["Al", "4e", 0.5, 0.1172, 0.7041], ["Ge", "4e", 0.5, 0.1681, 0.0842]], "relaxed_in": "r²SCAN", "starting_structure": "a calculated one from the Open Quantum Materials Database"}, "values": {"unscreened_plasma_energy_of_free_electrons_eV": 2.79, "least_unscreened_plasma_energy_over_polarisations_eV": 2.63, "polarisation_of_plasmon_and_onset": "along a", "lowest_plasmon_eV": 16.42, "interband_onset_eV": null, "reflectance_percent": {"450 nm": 50, "550 nm": 50, "633 nm": 48, "650 nm": 47}, "permittivity_at_633_nm": {"ε1": 14, "ε2": 19}, "dip_in_reflectance": {"wavelength_nm": 490, "reflectance_percent": 46}, "interband_ε2": {"0.5 eV": 12, "0.75 eV": 6.0, "1 eV": 8.9, "1.25 eV": 22, "1.5 eV": 18, "2 eV": 19, "3 eV": 19, "5 eV": 9.9}, "colour_CIELAB": {"L*": 75, "a*": 1, "b*": 0, "C*": 1}, "sunlight_absorbed_by_an_opaque_piece_percent": 52, "daylight_through_a_10_nm_film_percent": 21, "width_of_hyperbolic_range_eV": 0.0, "absorption_of_a_small_sphere_in_water_um2_per_um3": {"400 to 700 nm": 9.3, "700 to 1350 nm": 3.5}, "mean_interband_ε2_from_800_to_2500_nm": 13}, "ground_state": {"method": "r²SCAN", "program": "dft", "energy_above_hull_meV_per_atom": 0, "magnetic_order": "none"}, "notes_on_the_results": {"notes": ["The free electrons' plasma energy is 2.79 eV (3.0 along a, 2.7 along b and 2.6 along c). The plasmon is given for light polarised along a, where the crystal conducts best. That polarisation's ε₁ first rises through zero at 0.66 eV, but with an ε₂ of 8.5 that is too damped to count as a plasmon. The lowest zero that is sharp, or has little loss, is the plasmon at 16.42 eV.", "Up to 8 eV, the mean ε₂ of the transitions between bands has a local peak of 21 at 2.2 eV. For light polarised along a, the ε₂ of the transitions between bands is already over 1 at 0.3 eV, the lowest energy that is looked at, so no onset is given. A clear window, in which it stays under 1 just above the plasmon, is looked for only where the plasmon lies under 5 eV.", "Between 0.5 and 5 eV, a small sphere of it in water absorbs with its most prominent peak at 0.63 eV, where its cross-section for each volume is 6.4 μm² per μm³ and ε is −2.4 + 9.4i for the polarisation that absorbs most. By 5 eV that cross-section has risen further, to 54. The sphere's plasmon needs ε₁ near −3.5 and a small ε₂.", "From 3.82 eV to 4.21 eV, ε₁ is negative for one polarisation and positive for another. But to count as hyperbolic it has to be larger in size than ε₂ in both, and no such range is 0.05 eV wide. Within that stretch it comes nearest at 3.86 eV, where ε is 0.76 + 17i along a, −0.19 + 20i along b and −1.0 + 19i along c."]}, "run_times": {"this_property": ["r²SCAN single point with independent-particle optics (9 atoms, 384 k-points, 192-point k-mesh for the optics, 117 bands, k·p interpolation between the k-points): 77 s on 4 vCPUs (AMD EPYC)."]}}